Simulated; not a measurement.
{"formula": "UOs2", "space_group": "Fd-3m", "property": "Mössbauer parameters", "of": {"nucleus": "189Os"}, "method": {"name": "r²SCAN", "program": "dft", "known_error": "These runs use the DFT code's usual PAW data, as the ground state did."}, "notes": ["The parameters are for atoms at rest. Velocities are for the γ ray of 36.2 keV. The coupling is eQVzz, for the ground level's tabulated quadrupole moment Q of +860 mb (Stone, IAEA, INDC(NDS)-0833, 2021).", "The hyperfine field rests on the calculated magnetic order, leaves out its orbital and dipolar parts, which can be as large, and isn't given as a value. It has hardly been tested at this nucleus, and may be several times off.", "The isomer shift is against a source of ¹⁸⁹Ir, from the density at the nucleus by a straight line that is fitted to the measured shifts of 5 sites. So few sites, none of them in an alloy, make the known error itself unsure, and three of them are complex ions, which we calculated in salts of our own choice. We haven't compared this nucleus's calculated couplings with measured ones.", "Spin–orbit coupling is left out, which can move the gradients at and beside U and Os. In our tests it moved some heavy elements' by next to nothing, and Bi's in Bi₂Se₃ by over half.", "The gradients are those of the magnetic state, whose order, uneven filling of the orbitals or slight distortion can give a site a gradient or an asymmetry that the structure's symmetry forbids.", "The remaining notes are on the crystal's structure and ground state.", "A real form can lie above another if it is made at high pressure or temperature. DFT can also misrank two forms, as r²SCAN puts rutile above anatase, and hcp Co above bcc.", "A partly filled 5f shell has several states in r²SCAN, and a calculation can end in one that is up to 0.1 eV per atom above the lowest, with another gap and another ranking of the magnetic orders. In our tests, r²SCAN's volumes for metals with moments on uranium ran from 4% too small to 7% too large.", "DFT can miss strong correlation in the 5f bands of uranium, so the real states at the Fermi level may be quite different.", "r²SCAN can give a metal moments that are too large, or that the real one lacks, and can choose the wrong order."], "caution": "The crystal's structure or ground state is in some doubt; see the notes after the results.", "values": {"sites": {"Os": {"isomer_shift_mm_per_s": -1.53, "quadrupole_coupling_mm_per_s": -17.32, "Vzz_1e21_V_per_m2": -24.3, "asymmetry": 0, "Vzz_axis": "along ⟨111⟩", "contact_hyperfine_field_T": null}}}, "structure": {"origin_choice": 2, "cell": {"a": 7.522}, "sites": [["U", "8a", 0.125, 0.125, 0.125], ["Os", "16d", 0.5, 0.5, 0.5]], "relaxed_in": "r²SCAN", "starting_structure": "a measured one from the Crystallography Open Database"}, "ground_state": {"method": "r²SCAN", "program": "dft", "energy_above_hull_meV_per_atom": 42, "magnetic_order": "ferromagnetic"}, "notes_on_the_results": {"notes": ["At Os the calculation gives a contact hyperfine field of −31.8 T, counted as positive along the crystal's net spin moment.", "By Löwdin's projections in the DFT code, Os's d orbitals hold 6.86 electrons, and dxy + dx²−y² − (dxz + dyz)/2 − dz² is +0.19, with z along the axis of Vzz. These counts move charge from anions to cations, so they compare only between sites with like neighbours, and to about 0.03 electron. A positive imbalance makes Vzz more positive, but uneven p orbitals, which aren't counted, often outweigh it.", "The remaining notes are on the crystal's structure and ground state.", "Another structure of this formula, one from the Materials Project in space group P6_3/mmc, lies 15 meV per atom below the crystal.", "The ground state's moments on uranium are the spins alone, without the orbital moments that spin–orbit coupling brings. The real moments on uranium, and their order, may be quite different, and in many such metals they vanish."]}, "run_times": {"this_property": ["r²SCAN single point with electric field gradients (6 atoms, 16×16×16 k-mesh, spin-polarised): 3.6 min on 4 vCPUs (Intel Xeon).", "r²SCAN single point with electric field gradients on a coarser k-mesh as a check (6 atoms, 12×12×12 k-mesh, spin-polarised): 1.8 min on 4 vCPUs (Intel Xeon).", "r²SCAN single point (6 atoms, 1,024 k-points, spin-polarised): 36 s on 4 vCPUs (AMD EPYC).", "Together these used 24 vCPU-minutes."]}}